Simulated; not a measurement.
{"material": "amorphous Si₆₅Al₃₀Ca₅ oxynitride with 52% N", "nominal_atomic_percent": {"Al": 12.35, "Ca": 2.06, "N": 30.59, "O": 28.24, "Si": 26.76}, "how_its_cells_were_made": "The learned potential PET-MAD-S 1.6 cooled 6 melts of about 99 atoms (starting temperature 3900 to 4400 K) at 86 to 97 K/ps, with its pressure corrected to DFT's, to 45% of their starting temperature, and then to 300 K in a few ps. VASP, in r²SCAN+rVV10 without spin, then relaxed each glass's atoms and volume at 0 K. Springs kept the hot anions from pairing. So fast a quench leaves more disorder than a real glass has, and the composition may really crystallise or unmix.", "cell": "Number 6 of 6. One cell's values scatter about the glass's.", "atoms_in_the_cell": {"Al": 13, "Ca": 2, "N": 31, "O": 29, "Si": 27}, "structure": {"method": "A learned potential's quench, last relaxed in r²SCAN+rVV10 by our DFT code.", "cubic_cell_side_angstrom": 10.666, "positions_angstrom": {"Al": [[1.57, 4.57, 7.75], [5.31, 3.05, 3.19], [3.96, 1.43, 0.8], [0.47, 7.22, 8.79], [4.0, 3.81, 5.63], [1.87, 7.62, 6.68], [9.65, 2.84, 9.25], [9.16, 4.69, 3.52], [3.75, 2.49, 8.7], [6.47, 8.18, 9.67], [1.31, 5.34, 4.98], [0.45, 8.0, 3.82], [2.41, 2.19, 2.99]], "Ca": [[4.04, 9.45, 3.34], [8.64, 7.98, 6.91]], "N": [[1.15, 0.21, 6.19], [6.35, 1.91, 4.34], [1.95, 6.43, 8.12], [5.1, 2.72, 1.42], [4.69, 6.55, 7.6], [0.31, 8.1, 10.33], [9.88, 7.89, 2.38], [4.7, 7.38, 4.3], [6.55, 4.27, 7.13], [4.73, 2.43, 6.69], [9.17, 0.97, 9.67], [0.65, 10.49, 0.88], [10.33, 2.52, 0.53], [7.25, 1.27, 7.58], [3.76, 2.61, 4.19], [6.97, 6.42, 5.95], [9.66, 2.52, 7.4], [5.49, 2.68, 9.29], [3.04, 0.61, 2.12], [1.95, 3.58, 1.66], [8.45, 3.93, 5.19], [7.16, 6.66, 8.83], [3.22, 4.18, 8.46], [5.42, 4.64, 4.43], [0.25, 5.08, 3.54], [8.48, 3.14, 2.86], [3.12, 8.85, 6.89], [9.11, 1.17, 5.03], [0.89, 1.13, 3.41], [9.2, 10.33, 7.33], [4.05, 0.07, 5.28]], "O": [[3.42, 0.48, 8.1], [6.13, 4.92, 0.08], [9.1, 6.3, 0.27], [5.94, 8.67, 6.34], [4.74, 0.26, 10.42], [2.76, 5.48, 3.48], [0.15, 4.92, 6.55], [0.75, 3.72, 9.31], [7.53, 9.47, 9.32], [1.0, 6.13, 1.23], [1.66, 9.14, 3.16], [4.74, 5.82, 2.03], [3.89, 6.24, 10.21], [0.39, 8.44, 7.36], [0.85, 10.41, 8.89], [5.0, 8.96, 8.74], [7.24, 8.39, 3.97], [8.12, 6.07, 3.39], [0.42, 2.86, 5.25], [7.59, 2.81, 0.37], [2.63, 2.1, 10.25], [5.89, 7.62, 0.51], [9.65, 6.49, 8.37], [2.52, 4.63, 6.01], [9.61, 7.97, 4.83], [2.76, 9.28, 10.08], [8.63, 4.28, 9.26], [8.84, 0.8, 1.64], [1.42, 7.13, 5.09]], "Si": [[8.59, 5.84, 9.43], [1.16, 9.53, 10.25], [8.12, 0.14, 8.71], [2.93, 10.5, 6.48], [8.01, 2.3, 4.26], [3.5, 5.8, 8.69], [6.05, 3.27, 0.13], [3.93, 10.11, 9.34], [10.36, 7.14, 0.94], [0.26, 1.25, 4.93], [8.75, 1.23, 6.72], [9.97, 0.75, 0.45], [6.31, 5.93, 7.56], [1.5, 10.6, 2.38], [5.19, 6.15, 0.53], [6.18, 7.67, 5.01], [4.82, 1.53, 5.18], [6.9, 4.77, 5.49], [8.63, 7.6, 3.53], [8.74, 2.44, 1.4], [1.47, 5.04, 2.36], [1.32, 3.06, 0.13], [4.43, 5.91, 3.59], [4.64, 8.24, 7.25], [6.15, 2.66, 7.73], [0.21, 10.11, 7.44], [9.92, 3.6, 6.18]]}}, "density": {"method": "The volume that VASP's r²SCAN+rVV10 gave after the learned potential's quench.", "known_error": "It was 4% from the measured density (root mean square) in 45 oxide glasses and dense films.", "g_per_cm3": 2.86}, "thermal_conductivity": {"method": "Calculated by the harmonic theory of Allen and Feldman, in r²SCAN+rVV10 without spin, by our plane-wave PAW DFT code. That relaxed the cell's atoms again at its volume, to 0.003 eV/Å, and found its force constants by perturbation theory, at 500 eV and Γ. They were interpolated to 4×4×4 wavevectors, with the long-ranged forces of the Born charges. A mode's diffusivity sums its couplings to the others by the heat flux, and we gave that sum's delta function a Gaussian's standard deviation of 1.6 meV, which is four spacings of the lower half of the modes. The modes have Bose–Einstein statistics, and the structure is frozen at every temperature. Anharmonicity, the long free paths of sound waves, any electrons' heat and a film's interfaces are left out.", "known_error": "It usually reads low, and it failed its check on films. For about 55 bulk oxide glasses at room temperature, it gave a median 0.8 of the measured value, and 0.65 to 1.1 for eight in ten. About a quarter of those were measured as diffusivities, which we multiplied by our own heat capacities. For 19 oxide and nitride films the median was 0.8 too, but that range was 0.5 to 1.6, and it predicted the changes between one laboratory's films no better than assuming none. In–Zn and In–Ga–Zn oxides read 0.45 to 0.75, and no oxide of Hf or Zr could be checked. Other temperatures are nearly unchecked, and the cold values can be much lower still, as Si₃N₄'s was at 100 K.", "cautions": ["Some of these results are doubtful; see the notes after them."], "at_300_k_w_per_m_k": 1.16, "along_x_y_and_z_at_300_k_w_per_m_k": [1.16, 1.06, 1.27], "by_temperature_w_per_m_k": {"100 K": 0.46, "150 K": 0.718, "200 K": 0.912, "250 K": 1.06, "300 K": 1.16, "400 K": 1.31, "500 K": 1.4, "600 K": 1.45}, "notes_on_the_results": {"cautions": ["In this cell, halving or doubling the Gaussian changes the value at 100 K by 10%."]}}, "dielectric_response": {"method": "Perturbation theory in r²SCAN+rVV10 by our DFT code, on a shifted 2×2×2 mesh, with the ions' part from the harmonic modes at Γ. One soft mode can dominate that part in a cell.", "known_error": "These weren't themselves checked against measurements. In 356 oxide cells both constants were a median 2% above those of a method in VASP, whose static constant erred by about 25% against measured oxides. That one was 1.6 to 1.8 times too high for five of nine films with much La or Zr, and only 0.4 to 0.6 of the four highest measured constants, those of Nb₂O₅, SrTa₂O₆, LaLuO₃ and a bismuth borate.", "electronic_dielectric_constant": 3.25, "static_dielectric_constant": 7.34, "mean_born_charges_e": {"Al": 2.7, "Ca": 2.44, "N": -2.28, "O": -1.9, "Si": 3.17}}, "run_times": ["r²SCAN+rVV10 relaxation, perturbation theory with a field and Allen–Feldman sums in our DFT code (102 atoms): 370 s on 16 vCPUs (AMD EPYC)."]}